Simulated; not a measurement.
{"formula": "TlCdFe2Br8", "space_group": "P1", "property": "relaxed structure and formation energy", "method": {"name": "r²SCAN+U+rVV10 (U = 2.5 eV on Fe)", "program": "our DFT code", "known_error": "On oxides and halides with a U in our tests, it missed measured formation enthalpies by 0.03 eV per atom and volumes by 2% on average. Its competing phases and elements may have used any of our builds. Put on one zero, their energies agreed within 0.13 meV per atom in nine of ten, but about one magnetic run in fifty ended in another state."}, "notes": ["A learned potential took the relaxation's first steps, and DFT finished it. No distortion of lower symmetry was looked for, except any that an order of spins or orbitals brings, so the crystal may be unstable against one.", "The values with spin–orbit coupling rest on a further run, with no atom moved and the spins started along c. All the others leave it out. In our tests on six compounds, our DFT code and VASP differed by 0.01 eV per atom on average in the coupling's effect on the formation energy.", "The hull is built from a list of measured and predicted phases of these elements, in the same method. Most of those were relaxed by a learned potential and then loosely by DFT, which in a few left the potential's cell as it was.", "The energies of the metals with a U, and of O₂, F₂ and Cl₂, each have a shift that is fitted to measured formation enthalpies.", "A label such as Fe1 counts that element's sites, in the structure's order.", "Our list of phases has no other structure of this formula, so none was compared.", "Its gap is called direct or indirect in the zone of the magnetic cell, which is twice as large as the crystal's primitive cell and folds its bands.", "In our tests on five chlorides and bromides, the gap in r²SCAN with a U was up to 1.5 eV too narrow.", "r²SCAN+U+rVV10 can choose the wrong magnetic order, or give one to a crystal that really has none.", "With a U, an order of the d orbitals can distort a crystal far more than it really does."], "caution": "Some of these results are doubtful; see the notes after them.", "structure": {"cell": {"a": 6.546, "b": 6.562, "c": 9.54, "alpha": 83.18, "beta": 84.05, "gamma": 70.88}, "sites": [["Tl", "1a", 0, 0, 0], ["Cd", "1a", 0.0369, 0.9373, 0.4736], ["Fe", "1a", 0.3961, 0.3069, 0.2658], ["Fe", "1a", 0.63, 0.5371, 0.7061], ["Br", "1a", 0.2441, 0.668, 0.7125], ["Br", "1a", 0.2709, 0.1928, 0.5031], ["Br", "1a", 0.2849, 0.713, 0.2619], ["Br", "1a", 0.3668, 0.2144, 0.0345], ["Br", "1a", 0.7372, 0.1553, 0.6971], ["Br", "1a", 0.7431, 0.5998, 0.9148], ["Br", "1a", 0.7612, 0.6871, 0.4919], ["Br", "1a", 0.7983, 0.2333, 0.2774]], "relaxed_in": "r²SCAN+U+rVV10 (U = 2.5 eV on Fe)", "before_relaxation": {"source": "a calculated one from the Alexandria database", "space_group": "C2/m", "cell": {"a": 11.176, "b": 7.774, "c": 9.717, "beta": 94.56}, "sites": [["Tl", "2a", 0, 0, 0], ["Cd", "2c", 0, 0, 0.5], ["Fe", "4i", 0.3762, 0, 0.7185], ["Br", "4i", 0.2496, 0, 0.5085], ["Br", "4i", 0.2927, 0, 0.9324], ["Br", "8j", 0.0087, 0.2522, 0.7146]]}}, "values": {"formation_energy_eV_per_atom": -0.784, "energy_above_hull_meV_per_atom": 77, "band_gap_eV": 1.22, "gap_is_direct": true, "least_direct_gap_eV": 1.22, "density_g_per_cm3": 4.62, "volume_Å3_per_atom": 31.96, "magnetic_order": "antiferromagnetic", "kind_of_order_is_decided_in_this_method": true, "net_moment_μB_per_formula_unit": 0.0, "formation_energy_with_spin_orbit_eV_per_atom": -0.766, "band_gap_with_spin_orbit_eV": 1.22, "dimensions_of_bonding": 3, "is_polar": true, "nearest_neighbours_Å": {"Fe–Br": 2.32, "Cd–Br": 2.67, "Tl–Br": 3.16}, "neighbours": {"Tl": "7 Br at 3.16 to 3.76 Å [1 more Br at 3.91 Å]", "Cd": "6 Br at 2.67 to 2.91 Å [CdBr₆ octahedron, angles 82 to 99°]", "Fe1": "4 Br at 2.40 to 2.53 Å [FeBr₄, with angles of 97 to 133°]", "Fe2": "4 Br (1 at 2.32, 1 at 2.36 and 2 at 2.38 Å) [FeBr₄ tetrahedron, angles 107 to 117°]", "Br1, Br3 and Br5": "1 Fe at 2.38 to 2.52 Å, 1 Cd at 2.71 to 2.91 Å (Fe–Br–Cd 119 to 123°) and 1 Tl at 3.29 to 3.61 Å", "Br2 and Br7": "1 Fe at 2.36 to 2.44 Å and 1 Cd at 2.67 to 2.79 Å (Fe–Br–Cd 107 to 125°)", "Br4": "1 Fe at 2.40 Å and 1 Tl at 3.22 Å (Fe–Br–Tl 117°)", "Br6": "1 Fe at 2.32 Å and 2 Tl at 3.75 and 3.76 Å", "Br8": "1 Fe at 2.53 Å, 1 Cd at 2.73 Å (Fe–Br–Cd 123°) and 1 Tl at 3.16 Å"}, "lowest_mixture_of_other_formulas": [{"formula": "FeBr2", "space_group": "P-3m1", "share_of_atoms": 0.5, "formation_energy_eV_per_atom": -0.838, "structure_is_from": "the Materials Project"}, {"formula": "TlCdBr3", "space_group": "Pnma", "share_of_atoms": 0.208, "formation_energy_eV_per_atom": -1.033, "structure_is_from": "the Materials Project"}, {"formula": "TlBr3", "space_group": "C2/m", "share_of_atoms": 0.167, "formation_energy_eV_per_atom": -0.577, "structure_is_by_analogy": true}, {"formula": "CdBr2", "space_group": "P6_3mc", "share_of_atoms": 0.125, "formation_energy_eV_per_atom": -1.048, "structure_is_from": "the Materials Project"}], "energy_above_that_mixture_meV_per_atom": 77}, "notes_on_the_results": {"notes": ["The crystal's relaxation began in space group C2/m with 12 atoms in the primitive cell, and didn't keep that symmetry.", "Through its 7 Br, Tl shares edges with 2 Cd and 1 Fe, and corners with 2 Tl and 5 Fe. Through its 6 Br, Cd shares edges with 2 Tl, and corners with 6 Fe. Through its 4 Br, Fe1 shares corners with 3 Tl and 3 Cd. Through its 4 Br, Fe2 shares an edge with 1 Tl, and corners with 2 Tl and 3 Cd.", "The formation energy is relative to hcp Tl, hcp Cd, Fe's fitted energy and solid Br₂.", "Occupations of the d shells' natural orbitals, out of 1 for each spin, with U = 2.5 eV on Fe: Fe1, majority 1.00 × 4, 0.99 and minority 0.99, 0.13, 0.08, 0.06, 0.05; Fe2, majority 1.00 × 5 and minority 0.27, 0.26, 0.25, 0.13, 0.12.", "The electrons with a U may settle in several states, and this is the lowest that a search found in this cell. The orbitals with a U have less symmetry than the starting structure, and the atoms were free to follow."]}, "run_times": {"relaxation_and_ground_state": ["The learned potential PET-OMat, first guess at the structure, which DFT may not use (12 atoms): 18 s on 4 vCPUs (AMD EPYC).", "Our DFT code, r²SCAN+U+rVV10 single point, 13 runs: from 19 s (12 atoms, 18 k-points, light settings) to 74 s (12 atoms, 24 k-points, spin-polarised, light settings) on 4 vCPUs (Intel Xeon), summing to 11 min.", "Our DFT code, r²SCAN+U+rVV10 single point, 12 runs (spin-polarised): from 16 s (24 atoms, 8 k-points, light settings) to 32 s (24 atoms, 9 k-points, light settings) on 16 vCPUs (Intel Xeon), summing to 4.7 min.", "Our DFT code, r²SCAN+U+rVV10 search for the lowest filling of the orbitals, 4 runs (spin-polarised, light settings): from 1.7 min (24 atoms, 4 k-points) to 12 min (12 atoms, 9 k-points) on 4 vCPUs (Intel Xeon), summing to 19 min.", "Our DFT code, r²SCAN+U+rVV10 relaxation, 9 runs (spin-polarised): from 14 s (12 atoms, 30 k-points, 2 steps) to 6.9 min (24 atoms, 64 k-points, 5 steps) on 16 vCPUs (Intel Xeon), summing to 26 min.", "Our DFT code, r²SCAN+U+rVV10 single point with band energies, 4 runs (24 atoms, spin-polarised): from 30 s (12 k-points, bands at 11 k-points) to 2.5 min (64 k-points, bands at 86 k-points) on 16 vCPUs (Intel Xeon), summing to 6.7 min.", "Our DFT code, r²SCAN+U+rVV10+SOC single point with band energies (24 atoms, 12 k-points, bands at 11 k-points): 2.5 min on 16 vCPUs (Intel Xeon).", "Together these used 13 vCPU-hours."]}}